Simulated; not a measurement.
{"formula": "CaRhPdIn", "space_group": "F-43m", "property": "Bader charges", "method": {"name": "r²SCAN, with Bader's analysis of the density", "program": "our DFT code", "known_error": "In our tests on over 100 crystals, our DFT code's and VASP's mean charges of an element differed by 0.01 e in the median, and by about 0.3 e at most, in perchlorates, where our DFT code's match a calculation with all the electrons."}, "notes": ["A Bader charge is not an oxidation state: in a salt it's usually smaller, and in an alloy it also counts how the atoms share the space.", "Our own script averages the atoms' charges, and gives any maximum of the density on a bond between two like atoms of a non-metal or metalloid to those atoms.", "Electrons between the atoms, as in an electride, count as an atom's unless the density has a maximum there."], "values": {"mean_charges_e": {"Ca": 1.3, "Rh": -0.9, "Pd": -0.76, "In": 0.35}, "mean_basin_volumes_Å3": {"Ca": 11.6, "Rh": 21.9, "Pd": 20.9, "In": 18.5}}, "structure": {"cell": {"a": 6.632}, "sites": [["Ca", "4a", 0, 0, 0], ["Rh", "4c", 0.25, 0.25, 0.25], ["Pd", "4d", 0.75, 0.75, 0.75], ["In", "4b", 0.5, 0.5, 0.5]], "relaxed_in": "r²SCAN", "starting_structure": "a calculated one from the Alexandria database"}, "ground_state": {"method": "r²SCAN", "program": "our DFT code", "energy_above_hull_meV_per_atom": 70, "magnetic_order": "none"}, "run_times": {"this_property": ["Our DFT code, r²SCAN single point with Bader charges (4 atoms, 14×14×14 k-mesh): 12 s on 4 vCPUs (AMD EPYC)."]}}